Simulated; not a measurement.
{"formula": "TmAu3", "space_group": "Pmmn", "property": "relaxed structure and ground state", "method": {"name": "r²SCAN0", "program": "our DFT code", "in_general": "The crystal is relaxed with density functional theory in our DFT code, a plane-wave PAW code, using r²SCAN0, a hybrid of r²SCAN with a quarter of exact exchange, with spin. DFT starts from a learned potential's guess (PET-MAD or PET-OMat) where that lies near the starting structure, and from the starting structure too where the guess goes far. A few collinear magnetic orders are tried wherever a moment survives, and the relaxation keeps the starting symmetry unless such an order lowers it. All this is at 0 K, for perfectly ordered crystals, without zero-point energy, spin–orbit coupling, a Hubbard U or long-range dispersion forces. Here r²SCAN relaxes each crystal first and searches its magnetic orders. r²SCAN0 then relaxes it again on a coarser k-mesh, and its energy is corrected to the usual mesh by the change that r²SCAN shows between the two. In HSE06, where we tested it, that leaves an error of about 2 meV per atom in an insulator, and up to 20 in a metal. Where both functionals give a crystal no moments and a gap of over 0.15 eV, and r²SCAN shows that the coarser mesh displaces its structure, that is corrected in the same way.", "caveats": ["Holding 4f in the core can leave false steps in formation energy against La and Lu, which keep it in the valence. We haven't measured them in r²SCAN0. A frozen 4f shell overstates the lanthanides' contraction. In our r²SCAN tests against measured cells, insulators' volumes were typically 2% too large with Pr or Nd and 1 to 2% too small with Dy to Tm, against 0.5% too large with Y, La or Lu.", "Our PAW files hold the 4f electrons of Tm in the core, as those of a trivalent ion, so its 4f moments and levels are left out unless a method treats that shell by name."]}, "notes": ["Tm is calculated as trivalent, with its 4f electrons held in the core, so their moment and levels are left out. Its PAW file is pslibrary's, regenerated by Quantum ESPRESSO 7.5's atomic code with an added f projector that was set by agreement with VASP.", "Holding 4f in the core can leave false steps in formation energy against La and Lu, which keep it in the valence. We haven't measured them in r²SCAN0. A frozen 4f shell overstates the lanthanides' contraction. In our r²SCAN tests against measured cells, insulators' volumes were typically 2% too large with Pr or Nd and 1 to 2% too small with Dy to Tm, against 0.5% too large with Y, La or Lu.", "r²SCAN0 began from r²SCAN's result, and ran on a coarser k-mesh. Its energy is corrected to the usual mesh by the change that r²SCAN shows between the two, which in a metal leaves it uncertain by 5 to 20 meV per atom."], "values": {"volume_Å3_per_atom": 19.0, "density_g_per_cm3": 16.6, "formation_energy_eV_per_atom": -0.773, "band_gap_eV": 0.0, "magnetic_order_without_4f_moments": "none"}, "structure": {"origin_choice": 2, "cell": {"a": 4.954, "b": 6.079, "c": 5.047}, "sites": [["Tm", "2a", 0.25, 0.25, 0.1531], ["Au", "2b", 0.25, 0.75, 0.1615], ["Au", "4e", 0.25, 0.507, 0.6579]], "relaxed_in": "r²SCAN0", "starting_structure": "a calculated one from the Materials Project", "before_relaxation": {"space_group": "Pmmn", "origin_choice": 2, "cell": {"a": 4.958, "b": 6.078, "c": 5.097}, "sites": [["Tm", "2a", 0.25, 0.25, 0.1543], ["Au", "2b", 0.25, 0.75, 0.1644], ["Au", "4e", 0.25, 0.5051, 0.6612]]}}, "notes_on_the_results": {"notes": ["Relaxed TmAu₃: space group Pmmn, 8 atoms in the primitive cell, 19.00 Å³ per atom, 16.60 g/cm³", "Neighbours: Tm has 12 Au at 2.94 to 3.04 Å [anticuboctahedron]. Au1 has 8 Au (2 at 2.91, 2 at 2.94 and 4 at 3.07 Å) and 4 Tm (2 at 2.94 and 2 at 3.04 Å) [anticuboctahedron]. Au2 has 8 Au at 2.91 to 3.12 Å and 4 Tm (1 at 2.95, 1 at 2.99 and 2 at 3.04 Å) [anticuboctahedron].", "Formation energy: −0.773 eV per atom, from hcp Tm (space group P6_3/mmc, with weak ferromagnetic 5d moments in r²SCAN0) and fcc Au (space group Fm-3m).", "Magnetism: no moments. Tm's 4f moment is left out, since its 4f electrons are held in the core. No lower state with moments came from a search in r²SCAN.", "r²SCAN had relaxed the crystal to 19.16 Å³ per atom.", "Band gap (r²SCAN0): none, so it is a metal."]}, "run_times": {"this_calculation": ["The learned potential PET-OMat, first guess at the structure, which DFT may not use (8 atoms): 9 s on 4 vCPUs (AMD EPYC).", "Our DFT code, r²SCAN single point, 7 runs (8 atoms): from 5 s (200 k-points, light settings) to 29 s (588 k-points) on 4 vCPUs, summing to 90 s.", "Our DFT code, r²SCAN relaxation, 2 runs (8 atoms, 5 steps): 9 s (240 k-points) and 11 s (588 k-points) on 16 vCPUs (AMD EPYC).", "Our DFT code, r²SCAN0 relaxation (8 atoms, 72 k-points, 6 steps): 5.2 min on 16 vCPUs (Intel Xeon).", "Together these used 95 vCPU-minutes."]}}